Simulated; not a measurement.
{"formula": "MgZn2TeO6", "space_group": "C2/c", "property": "barrier to an ion's migration", "of": {"ion": "Mg", "charge": 2, "mechanism": "vacancy", "path": "the easiest"}, "method": {"name": "r²SCAN in a supercell, on paths from nudged elastic bands in the learned potential PET-MAD", "program": "The DFT code, with UPET 0.3.1 and ASE 3.30 for the paths", "known_error": "For doubly charged ions in crystals without moments we have compared only four barriers with measurements, which plain r²SCAN missed by 0.1 to 0.3 eV, three of them too low."}, "notes": ["The barrier is the least energy, above the lowest form of one isolated vacancy, at which the hops that were found join into an endless path. The energy to make the vacancy, its binding to other defects, and zero-point motion are left out.", "The supercell has 60 atoms and repeats every 8.9 Å, with the crystal's lattice held. The vacancy is made by removing Mg²⁺, against a uniform background charge, so no polaron goes with it.", "The potential's own figures and the size corrections come from structures that the learned potential PET-MAD relaxed and DFT didn't. The potential was trained on r²SCAN, and has no notion of charge.", "Each energy has its own size correction, for the strain between the defect and its periodic copies, which the potential finds in a cell of 300 atoms. By a sum over point charges, the charge's interaction with its copies makes the barrier too high by about 0.8 eV divided by the static permittivity, which wasn't calculated.", "The search follows a limited number of forms and hops, and can miss a lower path.", "Fixed settings of the search for hops, unless a run says otherwise: BFGS relaxes the defect's forms to 0.015 eV/Å or for 150 steps, whichever comes first. Each hop is first relaxed halfway along, in up to 5 of the roomiest ways past the atoms in between. Only hops that may bear on a barrier, and a few more, get a band, by one of those ways. Another way gets one only if its middle lies below that band's top, so a lower way can be missed. A band starts with 5 to 9 images between its ends, and has springs of 1 eV/Å² and the improved tangent. FIRE moves it to 0.3 eV/Å or for 25 steps, and then, with its top image climbing and looser limits for the others, to 0.04 eV/Å or for 80 steps. A band that passes a resting place is split there. A top image that hasn't settled is then moved on its own, by BFGS. A hop is given up if its ends relax to other places, if over 0.12 eV/Å is left on its top image, or if an atom jumps over 2.2 Å between images. In a larger cell BFGS relaxes each form and saddle to 0.01 eV/Å or for 110 steps, with a saddle kept from moving along its unstable mode, or along its band if none is found. It counts as lost there if its fastest atom's distance to one of its 4 nearest neighbours changes by over 0.3 Å. Any band still running 120 minutes into the search is stopped, and so is any relaxation at 180 minutes.", "Fixed settings of the denser bands in PET-MAD: up to 12 hops that still have no saddle, and may decide the easiest path or the barrier that was asked for, get such bands from two starts, and keep the lower. Those have 7 to 35 images between their ends, whatever number the run has set, and springs of 5 eV/Å². FIRE moves them whole for up to 250 steps, and only then do their top images climb, by BFGS. They are given up 220 minutes into the search, and in this potential the search's other two limits on time are 180 minutes longer than usual.", "Fixed settings of DFT's correction of a hop: it takes up to 10 quasi-Newton steps, which start from the potential's force constants and move no atom over 0.2 Å. They end once the next is predicted to change the energy by under 0.02 eV, or 0.06 after the last that is allowed, and that change is added. A saddle whose first forces reach 0.15 eV/Å (rms) is also tested by a step off it, if any step is left.", "The values leave out spin–orbit coupling.", "The remaining notes are on the crystal's structure and ground state.", "The gap in r²SCAN is typically 20 to 30% too narrow, by our tests."], "caution": "Some of these results are doubtful; see the notes after them.", "structure": {"cell": {"a": 9.642, "b": 8.989, "c": 5.307, "beta": 97.73}, "sites": [["Mg", "4e", 0, 0.0862, 0.25], ["Zn", "8f", 0.1866, 0.4026, 0.2977], ["Te", "4e", 0, 0.7377, 0.25], ["O", "8f", 0.1047, 0.2463, 0.0799], ["O", "8f", 0.1086, 0.0973, 0.6258], ["O", "8f", 0.1258, 0.406, 0.6387]], "relaxed_in": "r²SCAN", "starting_structure": "a guess, made by putting other elements into another crystal's structure, and relaxing or resizing it with learned potentials"}, "values": {"barrier_eV": 1.76, "path_crosses_the_crystal": "along c", "hops_calculated_in_DFT": [{"between": "two Mg sites", "length_Å": 3.07, "direction": "in the bc plane", "saddle_above_the_lowest_form_eV": 1.76}], "neighbours_of_the_moving_ion": {"at_the_limiting_saddle": "2 O at 1.88 Å", "nearest_other_atom_there": "O at 2.27 Å", "nearest_O_there_had_they_not_moved": "1.46 Å", "nearest_O_when_it_is_on_its_lattice_site": "6 at 2.04 to 2.13 Å"}, "size_correction_in_the_barrier_eV": 0.19, "by_the_learned_potential_alone": {"barrier_eV": 1.7, "energies_along_the_limiting_hop_without_size_correction_eV": [0.01, 0.48, 1.22, 1.51, 1.16, 0.42, 0.0], "limiting_hop_bows_by_Å": 0.0}}, "ground_state": {"method": "r²SCAN", "program": "dft", "energy_above_hull_meV_per_atom": 0, "magnetic_order": "none"}, "notes_on_the_results": {"notes": ["On the potential's vacancy and saddle, r²SCAN found forces of 0.24 eV/Å (rms). Relaxing them in r²SCAN moved atoms by up to 0.06 Å. That took 1 step for the vacancy and 2 steps for the saddle.", "Of 2 candidate hops, the potential has a finished band for each. With no correction for the cell's size, it has the limiting hop's top at 1.51 eV. The lowest hop that this calculation left to the potential is one of 5.96 Å, with its top at 3.48 eV.", "Joining hops into one network in all three directions takes 3.71 eV, by a calculation that rests partly on structures which only the potential relaxed. The search tries no hop longer than 6.3 Å, and the 3.71 eV hop is nearly that long, so it may have missed a lower path.", "In the supercell the potential has 1.51 eV for the saddle that limits its own easiest path, and on the same structures, with no atom moved, a second potential, PET-OMat, has 1.48 eV."]}, "run_times": {"this_property": ["The learned potential PET-MAD, relaxations and nudged elastic bands for a vacancy's hops, then single points of the smaller cell in PET-OMat (59 atoms, at least 2 paths, minima and saddles relaxed again with 299 atoms): 5.2 min on 16 vCPUs (AMD EPYC).", "The learned potential PET-MAD, finite-difference Hessian to precondition DFT's steps, 2 runs (59 atoms): 43 to 51 s each on 4 vCPUs.", "r²SCAN single point, 6 runs (59 atoms, 1 k-point, charged cell): 8 to 13 s each on 4 vCPUs (AMD EPYC), summing to 65 s.", "Together these used 94 vCPU-minutes."]}}